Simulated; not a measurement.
{"formula": "LaF3", "space_group": "P6_3cm", "property": "surface energy and band edges", "of": {"face": "(1 0 -1 0)", "termination": "F, with LaF at 0.28 Å, F at 0.59 Å and LaF3 at 2.33 Å beneath it as cut"}, "method": {"name": "r²SCAN on a slab, with HSE06 for the band edges that are marked so", "program": "dft", "known_error": "In our tests on ten faces, ionisation energies were on average 0.4 eV off in HSE06 and 0.8 in r²SCAN, and up to 1.1 and 1.7 too low (MgO), and seven faces' affinities 0.3 and 0.4 eV off on average, and up to 0.9 and 1.2; the surface energy is untested."}, "notes": ["The band edges are the crystal's own, and leave out the face's states in the gap.", "The cut breaks 15.2 La–F (2.44 to 2.47 Å) bonds per nm², for the two new faces together.", "The slab is bare and stoichiometric. A learned potential (PET-OMat) chose its cut and starting positions, from which r²SCAN relaxed it, with its middle held. A reconstruction may have been missed.", "The remaining notes are on the crystal's structure and ground state.", "The gap of a halide in r²SCAN is typically 25 to 35% too narrow, by our tests."], "caution": "Some of these results are doubtful; see the notes after them.", "values": {"surface_energy_J_per_m2": 0.81, "ionisation_energy_eV": 8.17, "electron_affinity_eV": 1.11, "ionisation_energy_hse06_eV": 9.18, "electron_affinity_hse06_eV": -0.6, "gap_at_face_eV": 6.78, "empty_surface_states_below_conduction_bottom_eV": 0.27, "tensile_surface_stress_averaged_over_directions_N_per_m": 1.3, "outer_atoms_move_out_from_slab_middle_A": {"F": 0.5}}, "measured": ["Measured on LaF3 (P-3c1): ionisation energy 11.7 eV (film, ultraviolet photoemission threshold)."], "structure": {"cell": {"a": 7.179, "c": 7.348}, "sites": [["La", "6c", 0.3267, 0, 0], ["F", "2a", 0, 0, 0.0716], ["F", "4b", "1/3", "2/3", 0.4537], ["F", "6c", 0.2802, 0, 0.3312], ["F", "6c", 0.3755, 0, 0.6686]], "relaxed_in": "r²SCAN", "starting_structure": "a calculated one from the Materials Project", "slab": {"atoms": 72, "thickness_A": 18.7, "surface_cell": {"a": 7.18, "b": 7.35, "gamma": 90.0}}}, "ground_state": {"method": "r²SCAN", "program": "dft", "energy_above_hull_meV_per_atom": 0, "magnetic_order": "none"}, "notes_on_the_results": {"notes": ["The lowest of the face's empty states lies only 1.39 eV under the vacuum level, and so may reach well outside the face.", "The gap is wider than any in our tests, so the band edges may be off by more than in those."]}, "run_times": {"this_property": ["The learned potential PET-OMat, first guess at the structure, which DFT may not use (24 atoms): 7 s on 4 vCPUs (AMD EPYC).", "The learned potential PET-OMat, screening and relaxations of candidate slabs, 5 runs: from 76 s (at most 128 atoms, 1 face) to 8.7 min (at most 128 atoms, 11 faces) on 16 vCPUs (AMD EPYC), summing to 17 min.", "r²SCAN single point, 5 runs (cell with vacuum): from 21 s (72 atoms, 9 k-points) to 86 s (120 atoms, 6 k-points) on 16 vCPUs (Intel Xeon), summing to 3.9 min.", "r²SCAN single point, 7 runs: from 30 s (24 atoms, 36 k-points) to 77 s (48 atoms, 9 k-points, cell with vacuum) on 4 vCPUs (Intel Xeon), summing to 5.8 min.", "r²SCAN relaxation in a fixed cell, 4 runs (cell with vacuum): from 30 s (48 atoms, 9 k-points, 7 steps) to 85 s (120 atoms, 6 k-points, 5 steps) on 16 vCPUs (Intel Xeon), summing to 3.4 min.", "r²SCAN single point with band energies, 2 runs (cell with vacuum): 2.1 min (72 atoms, 9 k-points, bands at 16 k-points) and 5.5 min (120 atoms, 6 k-points, bands at 14 k-points) on 16 vCPUs (Intel Xeon).", "r²SCAN single point with band energies (24 atoms, 3×3×3 k-mesh, bands at 1 k-point): 11 s on 4 vCPUs (Intel Xeon).", "HSE06 single point, 3 runs: from 19 s (24 atoms, 3×3×3 k-mesh) to 96 s (72 atoms, 2 k-points, cell with vacuum) on 16 vCPUs (Intel Xeon), summing to 3.3 min.", "Together these used 9.8 vCPU-hours.", "These runs were for 4 cuts of its faces together."]}}